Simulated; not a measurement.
{"title": "First ligand exchange, on hydroxylated hexagonal La₂O₃(0001), with 10.0 OH per nm²: AlCl₃ monomer binds at O–H and loses Cl as HCl", "sort": "first ligand exchange", "process": "Steps of this sort occur in a precursor's half-cycle of atomic layer deposition. These molecules and this surface are one of many combinations that were calculated for comparison, and need not be a working process.", "equation": "O–H* + AlCl₃ → O–AlCl₂* + HCl", "notation": "A star marks what is bound to the surface. AlCl₃ arrives as a monomer. Such compounds can form dimers or chains, and the energies leave out what it takes to part those.", "surface": "hydroxylated hexagonal La₂O₃(0001), with 10.0 OH per nm²", "molecules": ["AlCl₃, aluminium trichloride", "HCl, hydrogen chloride"], "series": [{"series": "on several surfaces: AlCl₃ monomer binds at X–H and loses Cl as HCl", "what_changes": "the surface", "here": "hydroxylated hexagonal La₂O₃(0001), with 10.0 OH per nm²"}, {"series": "on hydroxylated hexagonal La₂O₃(0001), with 10.0 OH per nm²: AlL₃ binds at O–H and loses L as HL", "what_changes": "the ligand L", "here": "Cl (monomer)"}, {"series": "on hydroxylated hexagonal La₂O₃(0001), with 10.0 OH per nm²: AlCl₃ monomer loses one Cl after another, the first as it arrives from the gas", "what_changes": "the number of ligands already lost", "here": 0}], "method": {"slab": "The slab was cut from the bulk crystal, with 2 layers of five planes, of which the lowest is held. Water was split on it, at places that were sought with the learned potential PET-MAD and ranked in r²SCAN+rVV10. Its top layer is an oxyhydroxide, with one OH in twelve buried. Its back is bare and relaxed. The cell has r²SCAN+rVV10's own lattice constants. The ending has many forms. This is the lowest that a search found in this cell, and an adsorbate may bring about a lower one. For this record DFT relaxed all but the 45 held atoms of the slab's 108 (La₃₆H₁₂O₆₀), in a periodic cell of 11.79 by 11.79 Å at 120° (1.20 nm²) that is 27.5 Å high.", "dft": "Plane-wave PAW DFT in our DFT code, with a cutoff of 540 eV (around which the plane waves fade out), the Γ point alone, Gaussian smearing of 0.01 eV and a dipole correction. Each gas is one molecule in a box, at the same cutoff. Structures were converged on r²SCAN+rVV10's own forces, to 0.03 eV/Å unless a doubt says otherwise, by our optimiser, in which a learned potential only chooses the next point. Each energy is then a single point with a search for lower electronic states, magnetic ones included. The values in HSE06-D3(BJ), rev-vdW-DF2, RPBE and ωB97M-V are such single points on r²SCAN+rVV10's structures, and not those methods' own minima or saddles. RPBE has no dispersion term, so can put a state that dispersion binds, as it does a large adsorbed molecule, far too high.", "search": "Paths were searched with the potential PET-MAD (PET-MAD-S 1.6, learned from r²SCAN without spin), with D3(BJ) added. From 32 choices of reacting atoms it relaxed 197 poses with the bonds half made, tried to climb from 33 of them to saddles, and drove the bonds from 20 other starts, and found 11 paths, repeats included. The choices were of these sorts: at an OH bonded to two La, with that group's own hydrogen; at an OH bonded to three La, with that group's own hydrogen; at an OH bonded to three La, with the proton of a neighbour, an OH bonded to two La; at an OH bonded to two La, with the proton of a neighbour, an OH bonded to three La; at an OH bonded to three La, with that group's own hydrogen, from a start that also touches an OH bonded to three La. A second learned potential made 167 further searches for saddles and relaxed 200 poses of the adsorbed gas. 6 of the lowest paths were then tried in DFT. The record gives one that runs downhill from the gas if there is one, and otherwise the lowest, preferring those without side reactions. Each saddle has a negative curvature in DFT, and was followed down on both sides. A lower path, or another reaction altogether, may exist. Any barrier between the gas and the path's start wasn't searched for in DFT.", "zero_point_terms": "They are harmonic, from the vibrations of 8 atoms at and around the reacting bonds, with all the others held. Each is for r²SCAN+rVV10's own states, and needn't suit a method whose value is between others. ", "warnings": "The optimiser's points go through the program's interface for dynamics, which can warn of a trajectory's energy whenever the search jumps to an unrelated structure. A real change of electronic state at a given structure shows against its single point, and is then listed as a doubt."}, "known_errors": ["This sort of step missed our check against measurements. Against 4 measured apparent activation energies, of silanes with silica's OH and of water with Al–CH₃, with zero-point terms added, r²SCAN+rVV10 was off by 0.27 eV on average (31% of their mean size), and too low in 2. On the same structures the error was 0.26 eV (30%) in HSE06-D3(BJ), 0.28 eV (33%) in rev-vdW-DF2, 0.48 eV (56%) in RPBE. Of 5 differences over 0.3 eV between those cases, r²SCAN+rVV10 had the right sign in 3, and was off by 0.45 eV (55%) on average. One reference was measured in supercritical CO₂, and one is our slope through two measured rates. No barrier of a metal precursor, or on a nitride, was checked. As a rough test of energies, one molecule's ligand exchanges in r²SCAN+rVV10 released this share of a whole cycle's measured heat, which includes the film's condensation: 72% for Al₂O₃.", "In 97 random steps of this kind, searched with one potential, a second search with twice the tries found a path more than 0.1 eV lower, or one with no barrier, in 16, where barriers averaged 0.9 eV. Three slower ones hadn't ended, and neither search can find a mechanism that wasn't among its routes.", "On our structures, mostly of non-metals, VASP's single points repeated 133 of r²SCAN+rVV10's barriers to 0.008 eV on average (1% of their mean size), and 159 reaction energies to 0.012 eV (1%). A finer k-mesh moved such values by under 0.01 eV on average (under 1%), and by 0.17 eV at most.", "Energies are electronic ones, extrapolated to no smearing, with no zero-point, thermal or entropy terms and no spin–orbit coupling. They hold for this slab and coverage, and the slab's size wasn't varied for this case."], "doubts": ["Some of these results are doubtful; see the notes after them."], "reacting_bonds": {"site_and_mechanism": "at an OH bonded to two La, with that group's own hydrogen", "bonds_to_form": ["H104–Cl110", "Al109–O101"], "bonds_to_break": ["O101–H104"], "bonds_free_to_break_or_stay": ["Al109–Cl110"]}, "outcome": "Three saddles were found on the path. The path's largest rise is from intermediate 3 to the products apart.", "values": [{"quantity": "barrier", "definition": "The energy of saddle 3 less that of intermediate 3. It's the path's largest rise from a minimum to a later saddle.", "eV": {"r²SCAN+rVV10": 1.36, "HSE06-D3(BJ)": 1.43, "rev-vdW-DF2": 1.26, "RPBE": 1.18, "ωB97M-V": 1.34}, "agreement": "The slab's 4 methods with dispersion span 0.17 eV, or 12% of r²SCAN+rVV10's value.", "zero_point_term_to_add_eV": {"r²SCAN+rVV10": -0.12}}, {"quantity": "saddle's energy from the gas", "definition": "The energy of saddle 3 less that of the reactants apart. It's negative where the saddle lies below the gas's level.", "eV": {"r²SCAN+rVV10": -2.86, "HSE06-D3(BJ)": -3.08, "rev-vdW-DF2": -2.59, "RPBE": -1.59, "ωB97M-V": -2.85}, "agreement": "The slab's 4 methods with dispersion agree on the sign, and span 0.49 eV, or 17% of r²SCAN+rVV10's value. RPBE, without dispersion, has the same sign as r²SCAN+rVV10.", "zero_point_term_to_add_eV": {"r²SCAN+rVV10": -0.05}}, {"quantity": "reverse barrier, out of an earlier well", "definition": "The energy of saddle 1 less that of intermediate 3. It's the largest such rise on the way back from the path's end. Intermediate 3 comes before the step's own change is complete, and from the path's end back to it the largest rise is only 0.05 eV in r²SCAN+rVV10.", "eV": {"r²SCAN+rVV10": 1.09, "HSE06-D3(BJ)": 1.11, "rev-vdW-DF2": 1.03, "RPBE": 0.82, "ωB97M-V": 1.04}, "agreement": "The slab's 4 methods with dispersion span 0.08 eV, or 7% of r²SCAN+rVV10's value.", "zero_point_term_to_add_eV": {"r²SCAN+rVV10": 0.0}}, {"quantity": "largest rise", "definition": "Each method's own largest rise from one state to a later one, between the reactants and the products, among the states that it calculated. In r²SCAN+rVV10 it's from intermediate 3 to the products apart.", "eV": {"r²SCAN+rVV10": 1.8, "HSE06-D3(BJ)": 1.89, "rev-vdW-DF2": 1.62, "RPBE": 1.18, "ωB97M-V": 1.74}, "agreement": "The slab's 4 methods with dispersion span 0.27 eV, or 15% of r²SCAN+rVV10's value.", "zero_point_term_to_add_eV": {"r²SCAN+rVV10": -0.15}}, {"quantity": "adsorption energy", "definition": "The energy of the adsorbed complex less that of the reactants apart. It's negative where the gas binds. The value includes a change of the surface's own, in which La55–O82, O65–La77 and La81–O102 parted. Places near the reacting sites were searched, and DFT also began from the lowest pose of a separate search over the whole face.", "eV": {"r²SCAN+rVV10": -4.06, "HSE06-D3(BJ)": -4.31, "rev-vdW-DF2": -3.6, "RPBE": -2.17, "ωB97M-V": -4.16}, "agreement": "The slab's 4 methods with dispersion agree on the sign, and span 0.71 eV, or 17% of r²SCAN+rVV10's value. RPBE, without dispersion, has the same sign as r²SCAN+rVV10.", "zero_point_term_to_add_eV": {"r²SCAN+rVV10": 0.03}}, {"quantity": "reaction energy", "definition": "The energy of the products apart less that of the reactants apart. It's negative where the step releases energy. The surface after was relaxed from this path's end, and may not be in its lowest form.", "eV": {"r²SCAN+rVV10": -2.43, "HSE06-D3(BJ)": -2.61, "rev-vdW-DF2": -2.23, "RPBE": -1.65, "ωB97M-V": -2.44}, "agreement": "The slab's 4 methods with dispersion agree on the sign, and span 0.38 eV, or 16% of r²SCAN+rVV10's value. RPBE, without dispersion, has the same sign as r²SCAN+rVV10.", "zero_point_term_to_add_eV": {"r²SCAN+rVV10": -0.08}}, {"quantity": "reaction energy before anything leaves", "definition": "The energy of the path's end less that of the reactants apart.", "eV": {"r²SCAN+rVV10": -2.91, "HSE06-D3(BJ)": -3.13, "rev-vdW-DF2": -2.66, "RPBE": -1.69, "ωB97M-V": -2.87}, "agreement": "The slab's 4 methods with dispersion agree on the sign, and span 0.47 eV, or 16% of r²SCAN+rVV10's value. RPBE, without dispersion, has the same sign as r²SCAN+rVV10.", "zero_point_term_to_add_eV": {"r²SCAN+rVV10": -0.03}}, {"quantity": "desorption energy of what leaves", "definition": "The energy of the products apart less that of the path's end. It includes the surface's relaxation afterwards, and no barrier to it was searched for.", "eV": {"r²SCAN+rVV10": 0.49, "HSE06-D3(BJ)": 0.51, "rev-vdW-DF2": 0.42, "RPBE": 0.04, "ωB97M-V": 0.43}, "agreement": "The slab's 4 methods with dispersion agree on the sign, and span 0.09 eV, or 18% of r²SCAN+rVV10's value. RPBE, without dispersion, has the same sign as r²SCAN+rVV10.", "zero_point_term_to_add_eV": {"r²SCAN+rVV10": -0.05}}], "rate_constants": {"about": "log₁₀ of rates in s⁻¹ over one saddle at one site, by harmonic transition-state theory. Each takes its method's energies, and r²SCAN+rVV10's quantum vibrations of the atoms that the zero-point terms cover, with those under 50 cm⁻¹ raised to that. The spread is that of the methods with dispersion. It isn't the whole error, since tunnelling, other paths, anharmonic motion and the other atoms' entropy are left out. None is given where a barrier is too low for the theory, or from a molecule that the method binds by under 3kT. They haven't been checked against measurements, and aren't rates of growth or etching.", "tables": [{"of": "From intermediate 3 over saddle 3. The products lie above this saddle, so the whole step can be far slower.", "rates": [{"celsius": 100, "log10_per_second": {"r²SCAN+rVV10": -3.5, "HSE06-D3(BJ)": -4.4, "rev-vdW-DF2": -2.2, "RPBE": -1.1, "ωB97M-V": -3.2}, "spread_in_decades": 2.2}, {"celsius": 200, "log10_per_second": {"r²SCAN+rVV10": 0.1, "HSE06-D3(BJ)": -0.6, "rev-vdW-DF2": 1.2, "RPBE": 2.1, "ωB97M-V": 0.4}, "spread_in_decades": 1.8}, {"celsius": 300, "log10_per_second": {"r²SCAN+rVV10": 2.5, "HSE06-D3(BJ)": 1.9, "rev-vdW-DF2": 3.4, "RPBE": 4.1, "ωB97M-V": 2.7}, "spread_in_decades": 1.5}, {"celsius": 400, "log10_per_second": {"r²SCAN+rVV10": 4.2, "HSE06-D3(BJ)": 3.7, "rev-vdW-DF2": 5.0, "RPBE": 5.6, "ωB97M-V": 4.4}, "spread_in_decades": 1.3}]}, {"of": "Backwards from intermediate 3 over saddle 1. ", "rates": [{"celsius": 100, "log10_per_second": {"r²SCAN+rVV10": -2.4, "HSE06-D3(BJ)": -2.6, "rev-vdW-DF2": -1.5, "RPBE": 1.3, "ωB97M-V": -1.7}, "spread_in_decades": 1.1}, {"celsius": 200, "log10_per_second": {"r²SCAN+rVV10": 0.8, "HSE06-D3(BJ)": 0.6, "rev-vdW-DF2": 1.5, "RPBE": 3.7, "ωB97M-V": 1.3}, "spread_in_decades": 0.9}, {"celsius": 300, "log10_per_second": {"r²SCAN+rVV10": 2.8, "HSE06-D3(BJ)": 2.7, "rev-vdW-DF2": 3.4, "RPBE": 5.2, "ωB97M-V": 3.3}, "spread_in_decades": 0.7}, {"celsius": 400, "log10_per_second": {"r²SCAN+rVV10": 4.3, "HSE06-D3(BJ)": 4.1, "rev-vdW-DF2": 4.8, "RPBE": 6.3, "ωB97M-V": 4.6}, "spread_in_decades": 0.7}]}]}, "notes": ["Where two minima follow each other on the path, the saddle between them wasn't located. They can differ in conformation or in bonding.", "A separate search over sites and conformers found no product of this equation alone that lies more than 0.05 eV below this path's."], "states": {"about": "All of these are r²SCAN+rVV10's, unless a key names another method. An atom's number is its place in the cell, and a bonded neighbour is any atom within about 1.3 times the sum of the covalent radii, which at a saddle can be a mere contact. Energies count from the surface before the step, with any arriving gas far away. An imaginary wavenumber is from DFT's curvature along a direction that the optimiser's model gave, so its size is a lower limit. Stiff vibrations are the harmonic ones above 1300 cm⁻¹, of the atoms around the reacting bonds alone. A slab's gap and edges are those of the whole thin slab at its k-points, surface states and underside included, so they aren't the material's own. Where a molecule has no bound empty level, its LUMO is a state of its box. The dipole is the whole cell's, and is positive where its positive end is on top.", "in_order": [{"state": "the surface before the step", "is": "a minimum", "lengths_Å": {"O101–H104": 0.96}, "stiff_vibrations_per_cm": [3828], "bonded_neighbours_Å": {"O101": "H104 0.96, La80 2.48, La78 2.50", "H104": "O101 0.96"}, "bader_charges_e": {"O101": -1.28, "H104": 0.53}, "gap_eV": {"r²SCAN+rVV10": 3.76, "HSE06-D3(BJ)": 4.39}, "band_edges_from_the_vacuum_eV": {"r²SCAN+rVV10": {"highest_filled": -4.61, "lowest_empty": -0.85}, "HSE06-D3(BJ)": {"highest_filled": -5.22, "lowest_empty": -0.83}}, "dipole_e_Å": 0.69}, {"state": "the arriving gas", "is": "a molecule of AlCl₃", "lengths_Å": {"Al109–Cl110": 2.07}, "bonded_neighbours_Å": {"Al109": "Cl111 2.07, Cl112 2.07, Cl110 2.07", "Cl110": "Al109 2.07"}, "bader_charges_e": {"Al109": 2.44, "Cl110": -0.81}, "homo_lumo_gap_eV": {"r²SCAN+rVV10": 6.51, "HSE06-D3(BJ)": 7.14}}, {"state": "the adsorbed complex", "is": "a minimum off the path, the lowest that was found with the gas whole, which may lie at another site", "energy_eV": -4.06, "lengths_Å": {"Al109–Cl110": 2.45, "Al109–O82": 1.83, "Al109–La76": 3.08}, "stiff_vibrations_per_cm": [3788], "bonded_neighbours_Å": {"La76": "8 O at 2.29 to 2.85", "O82": "Al109 1.83, La75 2.36, La81 2.36, La76 2.50", "Al109": "O82 1.83, O102 1.96, O91 1.96, Cl112 2.23, Cl111 2.44, Cl110 2.45", "Cl110": "Al109 2.45, La75 3.02"}, "bader_charges_e": {"La76": 2.12, "O82": -1.49, "Al109": 2.54, "Cl110": -0.81, "sum over the atoms from the gas": 0.08}, "gap_eV": {"r²SCAN+rVV10": 4.24, "HSE06-D3(BJ)": 5.26}, "dipole_e_Å": -0.77, "other_bonds_since_the_reactants": "O67–La76, O70–La76, La75–Cl110, La81–Cl111, O82–Al109, O91–Al109 and O102–Al109 formed, and La55–O82, O65–La77 and La81–O102 parted"}, {"state": "the path's start", "is": "a minimum", "energy_eV": -3.27, "lengths_Å": {"H104–Cl110": 2.9, "Al109–O101": 1.76, "O101–H104": 1.0, "Al109–Cl110": 2.14}, "stiff_vibrations_per_cm": [3129], "bonded_neighbours_Å": {"O101": "H104 1.00, Al109 1.76, La80 2.65, La78 2.68", "H104": "O101 1.00, La80 2.59", "Al109": "O101 1.76, Cl110 2.14, Cl112 2.14, Cl111 2.16", "Cl110": "Al109 2.14"}, "bader_charges_e": {"O101": -1.47, "H104": 0.6, "Al109": 2.5, "Cl110": -0.84, "sum over the atoms from the gas": -0.01}, "gap_eV": {"r²SCAN+rVV10": 4.16, "HSE06-D3(BJ)": 4.96}, "dipole_e_Å": -0.31}, {"state": "saddle 1", "is": "a saddle", "energy_eV": -3.13, "lengths_Å": {"H104–Cl110": 2.65, "Al109–O101": 1.77, "O101–H104": 0.98, "Al109–Cl110": 2.18}, "angles_deg": {"O101–H104–Cl110": 99, "Al109–Cl110–H104": 55, "H104–O101–Al109": 108, "Cl110–Al109–O101": 97}, "imaginary_wavenumber_per_cm": 104, "stiff_vibrations_per_cm": [3445], "bonded_neighbours_Å": {"O101": "H104 0.98, Al109 1.77, La80 2.59, La78 2.66", "H104": "O101 0.98, La80 2.66", "Al109": "O101 1.77, Cl112 2.14, Cl111 2.18, Cl110 2.18", "Cl110": "Al109 2.18"}, "bader_charges_e": {"O101": -1.45, "H104": 0.59, "Al109": 2.51, "Cl110": -0.85}, "gap_eV": {"r²SCAN+rVV10": 4.2, "HSE06-D3(BJ)": 5.01}, "dipole_e_Å": -0.45}, {"state": "intermediate 1", "is": "a minimum", "energy_eV": -3.57, "lengths_Å": {"H104–Cl110": 2.59, "Al109–O101": 1.86, "O101–H104": 0.96, "Al109–Cl110": 2.29}, "other_bonds_since_the_reactants": "O93–Al109 formed"}, {"state": "intermediate 2", "is": "a minimum", "energy_eV": -3.57, "lengths_Å": {"H104–Cl110": 2.31, "Al109–O101": 1.86, "O101–H104": 0.97, "Al109–Cl110": 2.34}, "other_bonds_since_the_reactants": "O93–Al109 formed"}, {"state": "saddle 2", "is": "a saddle", "energy_eV": -3.56, "lengths_Å": {"H104–Cl110": 2.12, "Al109–O101": 1.82, "O101–H104": 0.97, "Al109–Cl110": 2.54}, "angles_deg": {"O101–H104–Cl110": 124, "Al109–Cl110–H104": 56, "H104–O101–Al109": 101, "Cl110–Al109–O101": 77}, "imaginary_wavenumber_per_cm": 50, "stiff_vibrations_per_cm": [3561], "bonded_neighbours_Å": {"O101": "H104 0.97, Al109 1.82, La80 2.54, La78 2.61", "H104": "O101 0.97", "Al109": "O101 1.82, O93 1.87, Cl112 2.14, Cl111 2.22, Cl110 2.54", "Cl110": "Al109 2.54"}, "bader_charges_e": {"O101": -1.43, "H104": 0.58, "Al109": 2.52, "Cl110": -0.81}, "gap_eV": {"r²SCAN+rVV10": 4.2, "HSE06-D3(BJ)": 5.2}, "dipole_e_Å": -0.68, "other_bonds_since_the_reactants": "O93–Al109 formed"}, {"state": "intermediate 3", "is": "a minimum", "energy_eV": -4.22, "lengths_Å": {"H104–Cl110": 2.06, "Al109–O101": 1.77, "O101–H104": 0.99, "Al109–Cl110": 4.04}, "stiff_vibrations_per_cm": [3225], "bonded_neighbours_Å": {"O101": "H104 0.99, Al109 1.77, La80 2.68, La78 2.76", "H104": "O101 0.99", "Al109": "O93 1.77, O101 1.77, Cl112 2.12, Cl111 2.15", "Cl110": "La75 3.02"}, "bader_charges_e": {"O101": -1.47, "H104": 0.6, "Al109": 2.53, "Cl110": -0.77}, "gap_eV": {"r²SCAN+rVV10": 4.18, "HSE06-D3(BJ)": 5.15}, "dipole_e_Å": -0.5, "other_bonds_since_the_reactants": "La75–Cl110 and O93–Al109 formed"}, {"state": "saddle 3", "is": "a saddle", "energy_eV": -2.86, "lengths_Å": {"H104–Cl110": 1.3, "Al109–O101": 1.71, "O101–H104": 2.44, "Al109–Cl110": 3.97}, "angles_deg": {"O101–H104–Cl110": 131, "Al109–Cl110–H104": 15, "H104–O101–Al109": 80, "Cl110–Al109–O101": 60}, "imaginary_wavenumber_per_cm": 344, "stiff_vibrations_per_cm": [2695], "bonded_neighbours_Å": {"O101": "Al109 1.71, La80 2.46, La78 2.52", "H104": "Cl110 1.30", "Al109": "O101 1.71, O93 1.78, Cl112 2.14, Cl111 2.21", "Cl110": "H104 1.30, La75 3.47"}, "bader_charges_e": {"O101": -1.55, "H104": 0.35, "Al109": 2.52, "Cl110": -0.37}, "gap_eV": {"r²SCAN+rVV10": 4.07, "HSE06-D3(BJ)": 4.83}, "dipole_e_Å": -0.16, "other_bonds_since_the_reactants": "La75–Cl110 and O93–Al109 formed, and O65–La75 parted"}, {"state": "the path's end", "is": "a minimum", "energy_eV": -2.91, "lengths_Å": {"H104–Cl110": 1.32, "Al109–O101": 1.7, "O101–H104": 3.01, "Al109–Cl110": 3.9}, "stiff_vibrations_per_cm": [2434], "bonded_neighbours_Å": {"O101": "Al109 1.70, La80 2.43, La78 2.49", "H104": "Cl110 1.32", "Al109": "O101 1.70, O93 1.78, Cl112 2.14, Cl111 2.23", "Cl110": "H104 1.32"}, "bader_charges_e": {"O101": -1.55, "H104": 0.36, "Al109": 2.52, "Cl110": -0.41}, "gap_eV": {"r²SCAN+rVV10": 4.05, "HSE06-D3(BJ)": 4.81}, "dipole_e_Å": -0.12, "other_bonds_since_the_reactants": "O93–Al109 formed, and O65–La75 parted"}, {"state": "the surface after the step", "is": "a minimum", "lengths_Å": {"Al109–O101": 1.71}, "bonded_neighbours_Å": {"O101": "Al109 1.71, La80 2.45, La78 2.49", "Al109": "O101 1.71, O93 1.79, Cl112 2.15, Cl111 2.19"}, "bader_charges_e": {"O101": -1.55, "Al109": 2.52}, "gap_eV": {"r²SCAN+rVV10": 4.07, "HSE06-D3(BJ)": 4.82}, "band_edges_from_the_vacuum_eV": {"r²SCAN+rVV10": {"highest_filled": -5.77, "lowest_empty": -1.7}, "HSE06-D3(BJ)": {"highest_filled": -6.41, "lowest_empty": -1.6}}, "dipole_e_Å": -0.11, "other_bonds_since_the_reactants": "O93–Al109 formed, and O65–La75 parted"}, {"state": "the leaving gas", "is": "a molecule of HCl", "lengths_Å": {"H104–Cl110": 1.28}, "stiff_vibrations_per_cm": [2968], "bonded_neighbours_Å": {"H104": "Cl110 1.28", "Cl110": "H104 1.28"}, "bader_charges_e": {"H104": 0.29, "Cl110": -0.29}, "homo_lumo_gap_eV": {"r²SCAN+rVV10": 7.77, "HSE06-D3(BJ)": 8.29}}]}, "structures": {"about": "Positions in Å of the reacting groups and the atoms that hold them, with the vacuum along +z. The slab is periodic in its plane, so two bonded atoms may be printed a cell apart. The minima and saddles are r²SCAN+rVV10's.", "the path's start": "La75 -4.01 11.53 15.68; La78 -0.02 11.01 15.73; La80 -1.99 7.95 15.87; O93 1.73 10.05 17.26; O101 -1.34 9.76 17.70; H104 -2.32 9.89 17.56; Al109 -1.05 9.93 19.43; Cl110 -2.91 9.40 20.35; Cl111 -0.53 12.00 19.73; Cl112 0.57 8.68 20.06", "saddle 1": "La75 -3.94 11.57 15.72; La78 -0.01 11.01 15.71; La80 -2.03 7.95 15.87; O93 1.31 9.85 17.44; O101 -1.39 9.76 17.60; H104 -2.36 9.91 17.63; Al109 -0.75 9.93 19.25; Cl110 -2.68 9.95 20.27; Cl111 0.07 11.93 19.55; Cl112 0.43 8.38 20.13", "saddle 2": "La75 -3.81 11.66 15.82; La78 0.01 11.02 15.57; La80 -2.08 7.95 15.91; O93 1.14 9.77 17.70; O101 -1.31 9.81 17.46; H104 -2.17 10.15 17.78; Al109 -0.25 10.15 18.90; Cl110 -2.40 11.36 19.50; Cl111 0.86 11.92 19.65; Cl112 -0.28 8.49 20.25", "saddle 3": "La75 -3.71 11.67 15.93; La78 -0.02 11.01 15.64; La80 -2.09 8.01 15.98; O93 1.26 9.63 17.78; O101 -1.42 9.89 17.42; H104 -2.57 11.13 19.17; Al109 -0.27 9.74 18.68; Cl110 -3.84 11.33 19.38; Cl111 -0.19 11.71 19.68; Cl112 -0.56 8.24 20.17", "the path's end": "La75 -3.69 11.67 15.94; La78 -0.02 11.01 15.63; La80 -2.10 8.01 15.96; O93 1.21 9.65 17.81; O101 -1.43 9.89 17.34; H104 -2.43 11.53 19.67; Al109 -0.35 9.74 18.65; Cl110 -3.74 11.46 19.52; Cl111 -0.32 11.69 19.73; Cl112 -0.69 8.23 20.13"}, "notes_on_the_results": {"doubts": ["The path's start lies 0.79 eV above the adsorbed complex. No path up to it was converged, so a higher saddle may lie there. Or a much easier way may start from that complex.", "By the adsorbed complex, O65–La77 parted too. The equation doesn't show that, and the energies include it.", "At saddle 3 none of the step's own bonds is clearly forming or breaking: each is either well beyond a bond's length or little changed by the unstable mode, in which H104 moves most. So it's either a very loose saddle or that of another motion on the way, such as a group's turning. Values that rest on it are this path's, and a better path may lie lower.", "The barrier counts from a well 0.16 eV below the whole adsorbed gas, in which a ligand has passed to the surface (La75–Cl110 formed). It isn't that of a direct exchange."]}, "run_times": ["search for the step's paths with the learned potential PET-MAD and D3(BJ) (112 atoms): 5,158 s on 16 vCPUs (AMD EPYC).", "first guesses at the step's saddles with the learned potential PET-MAD and D3(BJ) (112 atoms): 350 s on 16 vCPUs (AMD EPYC).", "searches for saddles and their ends with a learned potential, and not DFT, 3 runs (112 atoms): 34 to 284 s each on one shared H100.", "turning groups about their bonds, with no energies: 3 s on 4 vCPUs (Intel Xeon).", "relaxations with a learned potential, and not DFT, 2 runs (110 to 112 atoms): 29 to 43 s each on one shared H100.", "checks of the proposed structures with the learned potential PET-MAD and D3(BJ), 2 runs (112 atoms): 52 to 396 s each on 8 vCPUs (AMD EPYC).", "r²SCAN+rVV10 relaxation in our DFT code, with the learned potential PET-MAD choosing the steps, 11 runs (108 to 112 atoms): 47 to 191 s each on 16 vCPUs (AMD EPYC, AMD EPYC 9755, Intel Xeon).", "r²SCAN+rVV10 single point in our DFT code, with a search for lower electronic states, 19 runs (108 to 112 atoms): 58 to 268 s each on 16 vCPUs (AMD EPYC, AMD EPYC 9755, AMD EPYC 9R45, Intel Xeon, Intel Xeon 6975P-C).", "r²SCAN+rVV10 relaxation of a molecule in our DFT code, with the learned potential PET-MAD choosing the steps, 2 runs (2 to 4 atoms): 16 to 22 s each on 8 vCPUs (AMD EPYC, Intel Xeon).", "r²SCAN+rVV10 single point of a molecule in our DFT code, with a search for lower electronic states, 2 runs (2 to 4 atoms): 17 to 35 s each on 8 vCPUs (AMD EPYC).", "r²SCAN+rVV10 search for saddles and their ends in our DFT code, with the learned potential PET-MAD choosing the steps (112 atoms): 3,382 s on 16 vCPUs (Intel Xeon).", "search for the lowest product with the learned potential PET-MAD and D3(BJ) (112 atoms): 325 s on 16 vCPUs (Intel Xeon).", "relaxations with the learned potential PET-MAD and D3(BJ) (110 atoms): 101 s on 16 vCPUs (Intel Xeon).", "rev-vdW-DF2 single point of a molecule in our DFT code, with a search for lower electronic states, 2 runs (2 to 4 atoms): 15 to 24 s each on 8 vCPUs (AMD EPYC).", "RPBE single point of a molecule in our DFT code, with a search for lower electronic states, 2 runs (2 to 4 atoms): 7 to 9 s each on 8 vCPUs (AMD EPYC).", "HSE06-D3(BJ) single point of a molecule in our DFT code, with a search for lower electronic states, 2 runs (2 to 4 atoms): 15 to 43 s each on 8 vCPUs (AMD EPYC).", "ωB97M-V single point of a molecule in our DFT code, with a search for lower electronic states, 2 runs (2 to 4 atoms): 33 to 36 s each on 8 vCPUs (AMD EPYC).", "rev-vdW-DF2 single point in our DFT code, with a search for lower electronic states (108 atoms): 82 s on 16 vCPUs (Intel Xeon).", "RPBE single point in our DFT code, with a search for lower electronic states (108 atoms): 58 s on 16 vCPUs (AMD EPYC).", "HSE06-D3(BJ) single point in our DFT code, with a search for lower electronic states (108 atoms): 16 s on one H200.", "ωB97M-V single point in our DFT code, with a search for lower electronic states (108 atoms): 27 s on one H200.", "rev-vdW-DF2 single points on 8 structures in our DFT code, with a search for lower electronic states (112 atoms): 880 s on 16 vCPUs (AMD EPYC 9755).", "RPBE single points on 8 structures in our DFT code, with a search for lower electronic states (112 atoms): 700 s on 16 vCPUs (AMD EPYC 9755).", "HSE06-D3(BJ) single points on 8 structures in our DFT code, with a search for lower electronic states (112 atoms): 4,188 s on 16 vCPUs (AMD EPYC 9755).", "ωB97M-V single points on 8 structures in our DFT code, with a search for lower electronic states (112 atoms): 11,025 s on 16 vCPUs (Intel Xeon 6975P-C).", "r²SCAN+rVV10 force constants by finite differences in our DFT code, 9 runs (108 to 112 atoms): 231 to 1,298 s each on 16 vCPUs (AMD EPYC, AMD EPYC 9755, Intel Xeon).", "r²SCAN+rVV10 force constants by finite differences in our DFT code, 2 runs (2 to 4 atoms): 49 to 61 s each on 8 vCPUs (AMD EPYC, Intel Xeon).", "search for paths from the adsorbed complex with the learned potential PET-MAD and D3(BJ) (112 atoms): 3,772 s on 8 vCPUs (AMD EPYC 9755)."]}